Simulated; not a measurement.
{"formula": "ZnInGaS4", "space_group": "I-4", "property": "Raman spectrum", "method": {"name": "harmonic modes at Γ, from force constants, Born charges and Raman tensors by perturbation theory in r²SCAN, with Placzek's formula for a powder's areas at 532 nm and 300 K, off resonance", "program": "The DFT code, with our own scripts for the modes, their symmetries and their areas", "known_error": "In our tests on 40 insulators, half of 110 measured Raman lines were met within 1.4%, and nine in ten within 7%; the line of largest area was the one that is measured strongest in 8 of 10 crystals (whose spectra we took from memory), and no efficiency was set against a measured one."}, "notes": ["Strongest means of largest area. Widths aren't calculated, and a narrow line may stand taller.", "Only a few kinds of bond are examined in naming a mode's motion, so it may also stretch others.", "The remaining notes are on the crystal's structure and ground state.", "The gap in r²SCAN is typically 20 to 30% too narrow, by our tests."], "caution": "Some of these results are doubtful; see the notes after them.", "values": {"lines_allowed_by_symmetry": 13, "strongest_line_cm-1": 216, "strongest_line_percent_of_area": 46, "strongest_line_efficiency_1e-9_per_cm_per_sr": 1000, "total_efficiency_1e-9_per_cm_per_sr": 2200, "lines": [{"frequency_cm-1": 92, "symmetry": "B", "area_percent_of_strongest": 4, "kinetic_energy_and_motion": "Zn 44%, In 43%"}, {"frequency_cm-1": 97, "symmetry": "E", "area_percent_of_strongest": 30, "kinetic_energy_and_motion": "S 39%, In 29%, Ga 21%"}, {"frequency_cm-1": 118, "symmetry": "E", "area_percent_of_strongest": 4, "kinetic_energy_and_motion": "Zn 45%, In 20%, Ga 18%"}, {"frequency_cm-1": 162, "symmetry": "B", "area_percent_of_strongest": 3, "kinetic_energy_and_motion": "Ga 57%, S 38%"}, {"frequency_cm-1": 216, "symmetry": "A", "area_percent_of_strongest": 100, "kinetic_energy_and_motion": "S 100%"}, {"frequency_cm-1": 248, "symmetry": "B", "area_percent_of_strongest": 2, "kinetic_energy_and_motion": "S 45%, Zn 32%, In 16%; stretches Zn–S"}, {"frequency_cm-1": 248, "symmetry": "E", "area_percent_of_strongest": 8, "kinetic_energy_and_motion": "S 58%, Zn 24%; stretches Zn–S"}, {"frequency_cm-1": 301, "symmetry": "E", "area_percent_of_strongest": 2, "kinetic_energy_and_motion": "S 74%"}, {"frequency_cm-1": 309, "symmetry": "A", "area_percent_of_strongest": 55, "kinetic_energy_and_motion": "S 100%"}, {"frequency_cm-1": 327, "symmetry": "B", "area_percent_of_strongest": "<1", "kinetic_energy_and_motion": "S 81%, Ga 18%; stretches Ga–S"}, {"frequency_cm-1": 345, "symmetry": "B", "area_percent_of_strongest": 7, "kinetic_energy_and_motion": "S 90%; stretches Zn–S"}, {"frequency_cm-1": 346, "symmetry": "A", "area_percent_of_strongest": "<1", "kinetic_energy_and_motion": "S 100%; stretches Ga–S"}, {"frequency_cm-1": 351, "symmetry": "E", "area_percent_of_strongest": 2, "kinetic_energy_and_motion": "S 78%, Ga 21%; stretches Ga–S"}], "optical_modes_by_where_symmetry_allows_them": {"Raman": "3A", "Raman and infrared": "5B + 5E"}, "mean_electronic_permittivity": 5.44}, "structure": {"cell": {"a": 5.522, "c": 10.468}, "sites": [["Zn", "2a", 0, 0, 0], ["In", "2b", 0, 0, 0.5], ["Ga", "2c", 0, 0.5, 0.25], ["S", "8g", 0.2374, 0.2412, 0.1348]], "relaxed_in": "r²SCAN", "starting_structure": "a calculated one, made by putting other elements into a structure from the Materials Project or the Crystallography Open Database and relaxing it with the learned potential PET-OMat"}, "ground_state": {"method": "r²SCAN", "program": "dft", "energy_above_hull_meV_per_atom": 3, "magnetic_order": "none"}, "notes_on_the_results": {"notes": ["In the vibration at 216 cm⁻¹, with the largest move of an atom taken as 0.1 Å, the first-order changes of length include +0.03 Å for Ga–S (2.28 Å long), +0.04 Å for Zn–S (2.34 Å long) and +0.03 Å for In–S (2.48 Å long).", "With a least direct gap of only 2.46 eV in r²SCAN, the Raman strengths are rough, and in our test a gap of 1.2 eV gave ZnO the wrong strongest line. They grow fast as a gap narrows, so any error in the gap shows in them, and a laser of 2.33 eV that is near the real gap, or above it, gives other strengths, by resonance.", "Polar modes are given at their transverse frequencies, with only the Raman area that is scattered within about 15 cm⁻¹ of those. Their longitudinal and oblique waves scatter at other frequencies, up to 373 cm⁻¹, and are left out of the lines, the total and the shares.", "A separate calculation of its harmonic spectrum, by frozen waves, found no imaginary mode at its own wavevectors."]}, "run_times": {"this_property": ["r²SCAN DFPT Γ-point phonons, permittivity and Born charges with their ground state (7 atoms, 5×5×5 k-mesh, further k-points of its own for the field's response): 37 s on 4 vCPUs (Intel Xeon 6975P-C).", "r²SCAN DFPT Raman tensors and χ⁽²⁾ with their ground state (7 atoms, 4×4×4 k-mesh, 9×9×9 k-mesh for the density and further k-points of its own for the field's response): 94 s on 16 vCPUs (Intel Xeon 6975P-C).", "Together these used 28 vCPU-minutes."]}}